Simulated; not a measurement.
{"formula": "Ti6Co2Pt", "space_group": "Immm", "property": "electric field gradients and quadrupole couplings", "method": {"name": "r²SCAN", "program": "dft", "known_error": "These runs use's own PAW data, which differ from the ground state's."}, "notes": ["The gradients are for atoms at rest. Vzz is the tensor's principal value of largest size. A coupling is the size of eQVzz/h, for the isotope's tabulated quadrupole moment Q (Stone, IAEA, INDC(NDS)-0833, 2021). A site's number counts its element's sites in the structure's order.", "Spin–orbit coupling is left out, which can move the gradients at and beside Pt. In our tests it moved some heavy elements' by next to nothing, and Bi's in Bi₂Se₃ by over half.", "The remaining notes are on the crystal's structure and ground state.", "r²SCAN puts the magnetic metals Cr, Fe and Co too low in energy beside many of their compounds, so one that has been made can seem unstable, most of all where that element is among its competing phases."], "caution": "Some of these results are doubtful; see the notes after them.", "structure": {"cell": {"a": 8, "b": 8.155, "c": 8.427}, "sites": [["Ti", "8l", 0, 0.2118, 0.1745], ["Ti", "8m", 0.2953, 0, 0.2398], ["Ti", "8n", 0.3138, 0.2916, 0], ["Co", "4e", 0.152, 0, 0], ["Co", "4i", 0, 0, 0.3575], ["Pt", "2b", 0, 0.5, 0.5], ["Pt", "2d", 0.5, 0, 0.5]], "relaxed_in": "r²SCAN", "starting_structure": "a calculated one from the Alexandria database"}, "values": {"sites": {"Ti1": {"Vzz_1e21_V_per_m2": -3.42, "asymmetry": 0.21, "isotope": "49Ti", "quadrupole_coupling_size_MHz": 20.4, "highest_NQR_line_MHz": 4.36}, "Ti2": {"Vzz_1e21_V_per_m2": 4.31, "asymmetry": 0.17, "isotope": "49Ti", "quadrupole_coupling_size_MHz": 25.7, "highest_NQR_line_MHz": 5.5}, "Ti3": {"Vzz_1e21_V_per_m2": -4.7, "asymmetry": 0.02, "isotope": "49Ti", "quadrupole_coupling_size_MHz": 28.1, "highest_NQR_line_MHz": 6.02}, "Co1": {"Vzz_1e21_V_per_m2": 6.24, "asymmetry": 0.82, "isotope": "59Co", "quadrupole_coupling_size_MHz": 63.4, "highest_NQR_line_MHz": 12.6}, "Co2": {"Vzz_1e21_V_per_m2": -3.68, "asymmetry": 0.55, "isotope": "59Co", "quadrupole_coupling_size_MHz": 37.3, "highest_NQR_line_MHz": 7.75}, "Pt1": {"Vzz_1e21_V_per_m2": 16.2, "asymmetry": 0.74, "Vzz_axis": "along c"}, "Pt2": {"Vzz_1e21_V_per_m2": -4.43, "asymmetry": 0.75, "Vzz_axis": "along c"}}}, "ground_state": {"method": "r²SCAN", "program": "dft", "energy_above_hull_meV_per_atom": 116, "magnetic_order": "none"}, "notes_on_the_results": {"notes": ["By Löwdin's projections in the DFT code, Pt1's d orbitals hold 8.87 electrons, and dxy + dx²−y² − (dxz + dyz)/2 − dz² is +0.01, with z along the axis of Vzz; Pt2's d orbitals hold 8.83 electrons, and dxy + dx²−y² − (dxz + dyz)/2 − dz² is −0.01, with z along the axis of Vzz. These counts move charge from anions to cations, so they compare only between sites with like neighbours, and to about 0.03 electron. A positive imbalance makes Vzz more positive, but uneven p orbitals, which aren't counted, often outweigh it.", "The gradient at Pt1 and Pt2 is what is left of large parts that cancel.", "At Ti1, Ti2, Ti3, Co1 and Co2, a coarser mesh of k-points may change the gradient by up to a quarter, or by 0.04 × 10²¹ V/m² where it is small.", "We haven't compared a gradient at Pt1 and Pt2 with measurement, so the known error doesn't cover it.", "Where the asymmetry is near 1, Vzz's sign and axis say little."]}, "run_times": {"this_property": ["r²SCAN single point with electric field gradients (18 atoms, 9×9×9 k-mesh): 3.5 min on 4 vCPUs (Intel Xeon).", "r²SCAN single point with electric field gradients on a coarser k-mesh as a check (18 atoms, 7×7×7 k-mesh): 76 s on 4 vCPUs (Intel Xeon).", "r²SCAN single point (18 atoms, 7×7×7 k-mesh): 15 s on 16 vCPUs (AMD EPYC).", "Together these used 23 vCPU-minutes."]}}